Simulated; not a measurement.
{"formula": "MgFe2PdO6", "space_group": "R3", "property": "magnetic ordering temperature, exchange couplings and magnons", "method": {"name": "r²SCAN+U (U = 2.5 eV on Fe) fit to collinear orders' energies, with a classical Monte Carlo", "program": "The DFT code and UppASD 6.0.2", "known_error": "On oxides and fluorides with a U it was mostly too low, and came within a quarter of the measured ordering temperature for 7 of 9 in our first test but only 1 of 11 in a second, where it gave 0.1 to 2 times the measured one, and it was far too high for a ferromagnetic iodide."}, "notes": ["The couplings are from the energies of collinear orders, with the relaxed crystal held. 17 runs were made, in cells of up to 20 atoms. The k-meshes have 49 to 98 points.", "The magnons are from linear spin-wave theory without anisotropy.", "The Curie–Weiss temperature is much rougher than an ordering temperature, and can have the wrong sign where couplings compete.", "A coupling's neighbours are the number of such pairs that an atom of its first site has, on average.", "With the same couplings, quantum spins S would have mean-field and Curie–Weiss temperatures (S + 1)/S times as large as these classical ones.", "With a U the couplings and magnons may still be too strong. Classical spins order too low, which can hide that in the temperature.", "An element's sites are numbered as they come in the structure.", "The remaining notes are on the crystal's structure and ground state.", "In our tests on oxides, the gap in r²SCAN with a U missed measured ones by 0.5 eV on average, and was about as often too wide as too narrow.", "r²SCAN+U can choose the wrong magnetic order, or give one to a crystal that really has none."], "values": {"neel_temperature_K": 90, "mean_field_temperature_K": 113, "curie_weiss_temperature_K": -41, "model_keeps_the_order": true, "magnon_bandwidth_meV": 15, "fastest_magnon_speed_km_per_s": 4.8, "slowest_magnon_speed_km_per_s": 3.5, "mean_spins_with_what_they_induce_μB": {"Fe1": 5.0, "Fe2": 5.0}, "chief_couplings": [{"pair": "Fe1–Fe2", "distance_Å": 3.01, "neighbours": 3, "spins": "parallel", "J_meV": 2.73}, {"pair": "Fe1–Fe2", "distance_Å": 3.95, "neighbours": 1, "spins": "opposed", "J_meV": -4.38}, {"pair": "Fe1–Fe2", "distance_Å": 5.91, "neighbours": 3, "spins": "parallel", "J_meV": 0.08}, {"pair": "Fe1–Fe2", "distance_Å": 6.01, "neighbours": 3, "spins": "opposed", "J_meV": -4.55}, {"pair": "Fe1–Fe1", "distance_Å": 5.09, "neighbours": 6, "spins": "parallel", "J_meV": -0.34}, {"pair": "Fe1–Fe1", "distance_Å": 5.46, "neighbours": 6, "spins": "opposed", "J_meV": 0.8}, {"pair": "Fe1–Fe1", "distance_Å": 7.46, "neighbours": 6, "spins": "opposed", "J_meV": -1.94}, {"pair": "Fe2–Fe2", "distance_Å": 5.09, "neighbours": 6, "spins": "parallel", "J_meV": 0.57}, {"pair": "Fe2–Fe2", "distance_Å": 5.46, "neighbours": 6, "spins": "opposed", "J_meV": 0.53}]}, "structure": {"cell": {"a": 5.089, "c": 13.796}, "sites": [["Mg", "3a", 0, 0, 0], ["Fe", "3a", 0, 0, 0.2067], ["Fe", "3a", 0, 0, 0.493], ["Pd", "3a", 0, 0, 0.6968], ["O", "9b", 0.03, 0.3561, 0.7712], ["O", "9b", 0.0375, 0.6759, 0.2694]], "relaxed_in": "r²SCAN+U (U = 2.5 eV on Fe)", "starting_structure": "a calculated one, made by putting other elements into a structure from the Materials Project or the Crystallography Open Database and relaxing it with the learned potential PET-OMat"}, "ground_state": {"method": "r²SCAN+U", "program": "dft", "energy_above_hull_meV_per_atom": 34, "magnetic_order": "antiferromagnetic"}, "notes_on_the_results": {"notes": ["They are fitted to E = −Σ J e·e over pairs of unit vectors, so a positive J favours parallel spins. There are 10 couplings, out to 7.5 Å, which take in those of longer bonds. Of the couplings, 1 is too small to tell from none, and taken as none. The fit has no separate term for 2 bonds within that reach. The fit misses the energies by 0.07 meV per spin, where those energies span 26 meV per spin.", "All of one atom's couplings add up to: Fe1 +31.3, Fe2 +26.8 meV. In such a sum each counts as positive where it favours this order. In the model, parallel spins lie 20 meV per spin above this order, with the structure held.", "In the model this order is stable against every small turn, so no spiral, canting or other order lies lower."]}, "run_times": {"this_property": ["r²SCAN+U single point, 7 runs (spin-polarised): from 14 s (10 atoms, 98 k-points) to 25 s (20 atoms, 49 k-points) on 4 vCPUs (AMD EPYC), summing to 2.4 min.", "r²SCAN+U single point, 10 runs (20 atoms, spin-polarised): from 14 s to 24 s (both of those: 54 k-points) on 16 vCPUs (AMD EPYC), summing to 3.0 min.", "UppASD, classical Heisenberg Monte Carlo temperature scan with the model's ground state and spin waves (4 spins and 50 couplings per cell, supercells of some thousands of spins): 28 s on 16 vCPUs (AMD EPYC).", "Together these used 66 vCPU-minutes."]}}